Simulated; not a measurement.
{"formula": "Ag2BeSiSe4", "space_group": "I-4", "property": "point defect", "of": {"defect": "Si on Be's site"}, "method": {"name": "HSE06 supercell at one k-point, with the atoms held where r²SCAN left them after a search in PBEsol, and corrected for its size", "program": "VASP 6.6.1, with our DFT code for the band gap and the permittivities, and pydefect 0.10.1 for the correction", "known_error": "This sort of defect wasn't checked systematically, but donors' levels deeper than 0.1 eV were 0.3 eV from measured ones on average, and anion vacancies' 0.5 eV."}, "notes": ["Charges from +2 to −2 were calculated, in a supercell of 48 atoms whose images lie 10.7 Å apart. There, at one mean-value k-point, away from Γ, VASP relaxed 17 defect structures with PBEsol, and then, with r²SCAN, the best at each charge that the defect held. A relaxation stops, often at its first step in the second functional, once it is predicted to gain under 4 meV more in the first or 8 meV in the second, and that gain is counted. One that runs out of steps may have up to 50 meV left. The size correction (after Kumagai and Oba) uses a static permittivity of 8.9 to 9.6 by axis.", "Only the nearest neighbours are listed, so longer bonds may be left out.", "The remaining notes are on the crystal's structure and ground state.", "r²SCAN puts Cu's and Ag's filled d levels too high, so such a compound's gap is typically 0.6 to 1.1 eV too narrow, and can close."], "caution": "Some of these results are doubtful; see the notes after them.", "values": {"host_band_gap_eV": 2.44, "stable_charges": [2, 0], "transition_levels": [{"charges": "+2/0", "above_valence_band_eV": 1.33, "below_conduction_band_eV": 1.11}]}, "structure": {"cell": {"a": 5.907, "c": 10.243}, "sites": [["Ag", "2a", 0, 0, 0], ["Ag", "2c", 0, 0.5, 0.25], ["Be", "2b", 0, 0, 0.5], ["Si", "2d", 0, 0.5, 0.75], ["Se", "8g", 0.1946, 0.2484, 0.6219]], "relaxed_in": "r²SCAN", "starting_structure": "a calculated one from the Alexandria database"}, "ground_state": {"method": "r²SCAN", "program": "our DFT code", "energy_above_hull_meV_per_atom": 17, "magnetic_order": "none"}, "notes_on_the_results": {"notes": ["VASP then ran HSE06 on five of the defect's structures and on the perfect cell, with the atoms held. Those are the states that were stable in r²SCAN or might become so, and the hybrid hasn't tested any other charge. The valence-band top is the perfect cell's highest level, moved by r²SCAN's step from its k-point to the true top, and the gap of 2.4 eV is HSE06's by our DFT code.", "As the Fermi level rises through the gap, the defect's charge goes from +2 to 0. (+2/0) lies 1.33 eV above the valence-band top and 1.11 eV below the conduction-band bottom. It takes more than one electron at once (negative U), and there the charge +1 lies 0.34 eV higher. No negative state was found to be stable in the gap (though the crossing (0/−1) lies only 0.23 eV inside the conduction band).", "Counting from the valence-band top, the study from r²SCAN's energies, in the same gap, has (+2/0) at 1.23 eV.", "At a charge of +2, it has 4 Se at 2.30 Å, where Be had 4 Se at 2.24 Å. At a charge of 0, it has 3 Se at 2.44 to 2.49 Å and 2 Ag at 2.62 to 2.77 Å, where Be had 4 Se at 2.24 Å (of which 1 Se is now 3.90 Å away), and lies 1.8 Å off the site.", "At a charge of −2 at least one starting structure didn't settle, or rearranged the whole cell, and is left out.", "HSE06 often makes so wide a gap too narrow, by a few tenths of an eV or, in the widest, by over 2 eV, so levels may lie further from one edge or both than is given, and one just inside the true gap may be missed."]}, "run_times": {"this_property": ["Our DFT code, r²SCAN single point (8 atoms, 4×4×4 k-mesh): 11 s on 4 vCPUs (AMD EPYC).", "Our DFT code, HSE06 single point with band energies (8 atoms, 4×4×4 k-mesh, bands at 2 k-points): 35 s on 16 vCPUs (AMD EPYC).", "Our DFT code, r²SCAN single point with band energies (8 atoms, 5×5×5 k-mesh, bands at 4 k-points): 9 s on 4 vCPUs (AMD EPYC).", "Our DFT code, r²SCAN DFPT Γ-point phonons, permittivity and Born charges with their ground state (8 atoms, 5×5×5 k-mesh, further k-points of its own for the field's response): 58 s on 16 vCPUs (AMD EPYC).", "pydefect, finite-size charge corrections, 21 runs: 2 to 3 s each on 4 vCPUs (AMD EPYC), summing to 51 s.", "Its runs, timed or not, include those on the perfect crystal, and the semilocal search for the defect's structures."]}}